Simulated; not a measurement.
{"formula": "Ca6S5", "space_group": "C2/m", "property": "large polarons", "method": {"name": "r²SCAN+rVV10, by Fröhlich's model and Feynman's solution of it, from the band masses, the Born charges and the vibrations at Γ, with the response to a field in r²SCAN", "program": "dft", "known_error": "In our tests on six simple semiconductors and halides, the electrons' coupling lay within 20% of the value that follows from measurements in five (listed by Devreese, arXiv:cond-mat/0004497) and was half of it in CuCl (whose measured phonon we took from memory), and holes, edges of d or f bands and compounds of Pb, Bi or Po weren't tested."}, "notes": ["Masses are in electron masses, at the polar phonons' energy from each band edge, and α is the Fröhlich coupling. The model leaves out short-range forces, which can trap a carrier whatever its α.", "Here k is in the reciprocal vectors of the cell that is given."], "caution": "Some of these results are doubtful; see the notes after them.", "values": {"electron_frohlich_coupling": null, "electron_polaron_binding_meV": null, "electron_polaron_mass_m_e": null, "hole_frohlich_coupling": null, "hole_polaron_binding_meV": null, "hole_polaron_mass_m_e": null, "mean_longitudinal_polar_phonon_meV": 39}, "structure": {"cell": {"a": 6.927, "b": 11.999, "c": 6.929, "beta": 109.49}, "sites": [["Ca", "4i", 0.2511, 0, 0.7496], ["Ca", "8j", 0.249, 0.334, 0.749], ["S", "2a", 0, 0, 0], ["S", "4g", 0, 0.3328, 0], ["S", "4h", 0, 0.1665, 0.5]], "relaxed_in": "r²SCAN+rVV10", "starting_structure": "a calculated one from the Alexandria database"}, "ground_state": {"method": "r²SCAN+rVV10", "program": "dft", "energy_above_hull_meV_per_atom": 44, "magnetic_order": "none"}, "notes_on_the_results": {"notes": ["ε∞ is 6.53 and ε₀ is 12.5, and 1/ε∞ − 1/ε₀, as a mean over directions, is 0.0733. The longitudinal polar modes that screen most lie at about 40 meV.", "Electrons, at the zone-boundary point k = (0, 1, 0): the conductivity mass is 0.59, and α uses ⟨√m⟩² = 0.63. Summed over the polar modes, α is 1.09, and with a mean phonon of 39 meV the length √(ħ/2mω) is 12.5 Å. The polaron is bound by 43.1 meV, and its mass is 0.73. By direction and band, the masses run from about 0.43 to 1.4 or more, so one mass stands for them only roughly. None of these numbers for the electrons counts as a value, since in r²SCAN+rVV10 another valley at the zone-boundary point k = (0.5, 0.5, −0.5), or a flat stretch of the band, lies within 0.05 eV of their edge, and the model leaves that out.", "Holes, at a point near k = (0.33, 0.08, 0.29): the conductivity mass is 2.4, and α uses ⟨√m⟩² = 3.6. Summed over the polar modes, α is 2.59, and with a mean phonon of 39 meV the length √(ħ/2mω) is 5.2 Å. The polaron is bound by 105 meV, and its mass is 5.8. With the band's anisotropy, the coupling is taken to add to the polaron's mass as α = 3.78 would in a round band. By direction and band, the masses run from about 0.99 to 16 or more, so one mass stands for them only roughly. So heavy a carrier, with so short a length, may really be a small polaron, which this model doesn't describe. None of these numbers for the holes counts as a value, since in r²SCAN+rVV10 another valley at the zone-boundary point k = (0.5, 0.5, 0), or a flat stretch of the band, lies within 0.05 eV of their edge, and the model leaves that out.", "With so narrow a calculated gap, ε∞ and a light band's mass can be far off, and the polarons' values with them.", "The remaining notes are on the crystal's structure and ground state.", "In r²SCAN+rVV10, a gap as narrow as this crystal's is often half the real one, or less."]}, "run_times": {"this_property": ["r²SCAN+rVV10 finite-difference Γ-point phonons with their ground state (11 atoms, 160 k-points): 2.3 min on 16 vCPUs (Intel Xeon).", "r²SCAN DFPT permittivity and Born charges with their ground state (11 atoms, 160 k-points, further k-points of its own for the field's response): 53 s on 16 vCPUs (AMD EPYC).", "r²SCAN+rVV10 single point with band energies, 4 runs (11 atoms, 100 k-points): from 7 s (bands at 25 k-points) to 27 s (bands at 393 k-points) on 16 vCPUs (Intel Xeon), summing to 60 s.", "r²SCAN+rVV10 single point with band energies, 3 runs (11 atoms, 100 k-points): from 18 s (bands at 8 k-points) to 30 s (bands at 1 k-point) on 4 vCPUs (Intel Xeon), summing to 67 s.", "Together these used 72 vCPU-minutes."]}}